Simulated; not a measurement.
{"formula": "CsSrInBr6", "space_group": "P312", "property": "Bader charges", "method": {"name": "r²SCAN+rVV10, with Bader's analysis of the density", "program": "our DFT code", "known_error": "In our tests on over 100 crystals, our DFT code's and VASP's mean charges of an element differed by 0.01 e in the median, and by about 0.3 e at most, in perchlorates, where our DFT code's match a calculation with all the electrons."}, "notes": ["A Bader charge is not an oxidation state: in a salt it's usually smaller, and in an alloy it also counts how the atoms share the space.", "Our own script averages the atoms' charges, and gives any maximum of the density on a bond between two like atoms of a non-metal or metalloid to those atoms.", "The remaining notes are on the crystal's structure and ground state.", "The gap of a halide in r²SCAN+rVV10 is typically 25 to 35% too narrow, by our tests."], "values": {"mean_charges_e": {"Cs": 0.87, "Sr": 1.59, "In": 1.55, "Br": -0.67}, "mean_basin_volumes_Å3": {"Cs": 40.2, "Sr": 19.7, "In": 15.2, "Br": 43.0}}, "structure": {"cell": {"a": 7.486, "c": 7.654}, "sites": [["Cs", "1a", 0, 0, 0], ["Sr", "1d", "1/3", "2/3", 0.5], ["In", "1f", "2/3", "1/3", 0.5], ["Br", "6l", 0.3862, 0.0343, 0.7088]], "relaxed_in": "r²SCAN+rVV10", "starting_structure": "a calculated one from the Alexandria database"}, "ground_state": {"method": "r²SCAN+rVV10", "program": "our DFT code", "energy_above_hull_meV_per_atom": 74, "magnetic_order": "none"}, "notes_on_the_results": {"notes": ["The basins leave out 10% of the cell, where the density is under 0.001 electrons per bohr³."]}, "run_times": {"this_property": ["Our DFT code, r²SCAN+rVV10 single point with Bader charges (9 atoms, 5×5×5 k-mesh): 41 s on 4 vCPUs (Intel Xeon)."]}}